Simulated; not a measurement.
{"formula": "CsNaV2Cl8", "space_group": "R-3", "property": "magnetic ground state among collinear orders", "method": {"name": "r²SCAN+U+rVV10 (U = 1 eV on V)", "program": "dft", "known_error": "On oxides and halides with a U in our tests, it told rightly whether a magnet has a net moment or is an antiferromagnet in 158 of 184, missed measured ordered moments by 0.3 μB on average, and gave an order to 10 of 11 that really have none. Its competing phases and elements may have used any of our builds. Put on one zero, their energies agreed within 0.13 meV per atom in nine of ten, but about one magnetic run in fifty ended in another state."}, "notes": ["The moments are spins alone, and a site's is that within a sphere whose radius is about 0.4 of its atom's shortest bond.", "In our tests on five chlorides and bromides, the gap in r²SCAN with a U was up to 1.5 eV too narrow."], "caution": "Some of these results are doubtful; see the notes after them.", "values": {"magnetic_order": "ferromagnetic", "kind_of_order_is_decided_in_this_method": false, "net_moment_μB_per_formula_unit": 4.0, "magnetisation_T": 0.14, "site_moments_μB": {"V": 1.66}, "list_of_orders": [{"order": "parallel spins", "energy_meV_per_magnetic_atom": 0}, {"order": "spins opposed in all of the V–V pairs at 5.86 Å and none at 6.01 Å", "energy_meV_per_magnetic_atom": 0.1}, {"order": "spins opposed in none of the V–V pairs at 5.86 Å and all at 6.01 Å", "energy_meV_per_magnetic_atom": 0.1}, {"order": "spins opposed in all of the V–V pairs at 5.86 Å and all at 6.01 Å", "energy_meV_per_magnetic_atom": 0.3}]}, "structure": {"cell": {"a": 6.509, "c": 27.533}, "sites": [["Cs", "3a", 0, 0, 0], ["Na", "3b", 0, 0, 0.5], ["V", "6c", 0, 0, 0.2483], ["Cl", "6c", 0, 0, 0.3293], ["Cl", "18f", 0.0171, 0.338, 0.775]], "relaxed_in": "r²SCAN+U+rVV10 (U = 1 eV on V)", "starting_structure": "a calculated one from the Alexandria database"}, "ground_state": {"method": "r²SCAN+U+rVV10", "program": "dft", "energy_above_hull_meV_per_atom": 82}, "notes_on_the_results": {"notes": ["By their coarse meshes of k-points, the list's energies can be several meV off.", "The lowest orders that were compared lie within 1 meV per magnetic atom of each other, so in this method the crystal would order only below about 10 K, if at all, unless other pairs of spins couple more strongly.", "The magnetic order is undecided, since the lowest states are too close to rank with confidence. One of them has opposed spins and no net moment, and the values are for another.", "This is the lowest state found from nine collinear starts. The list's distances and energies, per V, are from rougher runs with fewer k-points, on the structure relaxed from parallel spins. With the full k-points, and relaxed only where that promised a gain, the best other state of short period (spins opposed in all of the pairs at 5.86 Å and all at 6.01 Å) lies 0.3 meV per V higher. An order that turns over less often, as with two layers up and two down, or unevenly, as with one spin in four, lies closer to parallel spins, at +0.1 meV per V with the full k-points, but isn't counted as the best other state. The gap depends on the order: in r²SCAN+U+rVV10 and on the same k-points, another state, with opposed spins and no net moment, has a gap that is 0.05 eV wider. In the rougher runs, an opposed order at +0.3 meV per V has a gap in r²SCAN+U+rVV10 that is 0.12 eV wider than parallel spins'. The list leaves out further states, from +0.3 up.", "The electrons with a U may settle in several states, and this is the lowest that a search found in this cell."]}}